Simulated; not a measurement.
{"formula": "Ti10CoSnSb4", "space_group": "I422", "property": "relaxed structure and formation energy", "method": {"name": "r²SCAN", "program": "dft", "known_error": "On magnetic metals in our tests, it missed measured formation enthalpies by 0.08 eV per atom and volumes by 2% on average. Its competing phases and elements may have used any of our builds. Put on one zero, their energies agreed within 0.13 meV per atom in nine of ten, but about one magnetic run in fifty ended in another state."}, "notes": ["A learned potential took the relaxation's first steps, and DFT finished it. No distortion of lower symmetry was looked for, except any that an order of spins or orbitals brings, so the crystal may be unstable against one.", "The values with spin–orbit coupling rest on a further run, with no atom moved and the spins started along c. All the others leave it out.", "The hull is built from a list of measured and predicted phases of these elements, in the same method. Most of those were relaxed by a learned potential and then loosely by DFT, which in a few left the potential's cell as it was.", "In our tests the cohesive energies of 22 transition metals missed by 0.4 eV per atom on average, and a compound carries its elements' errors in proportion.", "The states at the Fermi level are averaged over about 0.1 eV.", "A label such as Ti1 counts that element's sites, in the structure's order.", "Our list of phases has no other structure of this formula, so none was compared.", "r²SCAN puts the magnetic metals Cr, Fe and Co too low in energy beside many of their compounds, so one that has been made can seem unstable, most of all where that element is among its competing phases. In our tests, the formation energies of CoSb, Co₂P, Zr₂Co, HfCo₂, FeGe, FeSi and Cr₃Si lay about 0.1 to 0.2 eV per atom above measured ones, but those of Pt's alloys with Cr or Fe (CrPt₃, FePt, FePt₃ and Fe₃Pt) lay about as far below. r²SCAN puts grey tin, the reference for Sn, about 0.1 eV per atom too far below white tin, the metal (against the real difference in Mehl et al., arXiv:2010.07168). So a metal's formation energy can be about 0.1 eV too high for each Sn atom, as our fit to measured intermetallics also finds, with a wide scatter. That changes its energy above the hull only where elemental Sn is a competing phase.", "r²SCAN can give a metal moments that are too large, or that the real one lacks, and can choose the wrong order."], "values": {"formation_energy_eV_per_atom": -0.509, "energy_above_hull_meV_per_atom": 12, "cohesive_energy_eV_per_atom": 4.57, "band_gap_eV": 0.0, "states_at_fermi_level_per_eV_per_atom": 0.73, "unenhanced_sommerfeld_coefficient_mJ_per_K2_per_mol_of_atoms": 1.72, "density_g_per_cm3": 6.63, "volume_Å3_per_atom": 17.88, "magnetic_order": "ferromagnetic", "kind_of_order_is_decided_in_this_method": true, "net_moment_μB_per_formula_unit": 1.68, "formation_energy_with_spin_orbit_eV_per_atom": -0.508, "band_gap_with_spin_orbit_eV": 0.0, "states_at_fermi_level_with_spin_orbit_per_eV_per_atom": 0.73, "dimensions_of_bonding": 3, "is_polar": false, "nearest_neighbours_Å": {"Co–Sn": 2.62, "Ti–Ti": 2.62, "Ti–Co": 2.72, "Ti–Sb": 2.75}, "neighbours": {"Ti1": "10 Ti (2 at 2.62, 4 at 3.29 and 4 at 3.34 Å) and 4 Sb at 2.75 Å", "Ti2": "1 Co at 2.72 Å, 1 Sn at 2.78 Å, 4 Sb at 2.78 to 3.09 Å and 9 Ti at 2.95 to 3.47 Å", "Co": "2 Sn at 2.62 Å and 8 Ti at 2.72 Å", "Sn": "2 Co at 2.62 Å and 8 Ti at 2.78 Å", "Sb": "10 Ti at 2.75 to 3.09 Å"}, "shortest_distances_of_other_pairs_Å": {"Sb–Sb": 3.66}, "lowest_mixture_of_other_formulas": [{"formula": "Ti2Sb", "space_group": "Cmce", "share_of_atoms": 0.656, "formation_energy_eV_per_atom": -0.551, "structure_is_from": "our own calculations"}, {"formula": "Ti2Sn", "space_group": "P6_3/mmc", "share_of_atoms": 0.188, "formation_energy_eV_per_atom": -0.382, "structure_is_from": "the Materials Project"}, {"formula": "TiCoSb", "space_group": "F-43m", "share_of_atoms": 0.094, "formation_energy_eV_per_atom": -0.658, "structure_is_from": "the Materials Project"}, {"formula": "TiCo", "space_group": "Pm-3m", "share_of_atoms": 0.062, "formation_energy_eV_per_atom": -0.408, "structure_is_from": "the Materials Project"}], "energy_above_that_mixture_meV_per_atom": 12}, "structure": {"cell": {"a": 10.457, "c": 5.234}, "sites": [["Ti", "4c", 0, 0.5, 0], ["Ti", "16k", 0.0752, 0.2188, 0.2381], ["Co", "2a", 0, 0, 0], ["Sn", "2b", 0, 0, 0.5], ["Sb", "8j", 0.1634, 0.6634, 0.25]], "relaxed_in": "r²SCAN", "before_relaxation": {"source": "a calculated one, made by putting other elements into a structure from the Materials Project or the Crystallography Open Database and relaxing it with the learned potential PET-OMat", "space_group": "I422", "cell": {"a": 10.497, "c": 5.224}, "sites": [["Ti", "4c", 0, 0.5, 0], ["Ti", "16k", 0.0743, 0.2176, 0.2359], ["Co", "2a", 0, 0, 0], ["Sn", "2b", 0, 0, 0.5], ["Sb", "8j", 0.1639, 0.6639, 0.25]]}}, "notes_on_the_results": {"notes": ["The formation energy is relative to ω-Ti (lower in r²SCAN than its usual form), ferromagnetic fcc Co (lower in r²SCAN than its usual form), grey Sn and rhombohedral Sb."]}, "run_times": {"relaxation_and_ground_state": ["The learned potential PET-OMat, first guess at the structure, which DFT may not use (16 atoms): 11 s on 4 vCPUs (AMD EPYC).", "r²SCAN single point, 3 runs (16 atoms): from 21 s (160 k-points, light settings) to 51 s (160 k-points, spin-polarised, light settings) on 4 vCPUs (AMD EPYC), summing to 1.7 min.", "r²SCAN single point, 7 runs (spin-polarised): from 22 s (16 atoms, 192 k-points, light settings) to 2.3 min (32 atoms, 160 k-points) on 16 vCPUs (AMD EPYC), summing to 7.1 min.", "r²SCAN relaxation (16 atoms, 160 k-points, spin-polarised, 5 steps): 38 s on 16 vCPUs (AMD EPYC).", "r²SCAN single point with band energies (16 atoms, 320 k-points, bands at 129 k-points, spin-polarised): 53 s on 16 vCPUs (AMD EPYC).", "r²SCAN single point with density of states (16 atoms, 81 k-points, 648-point k-mesh for the density of states, spin-polarised): 27 s on 16 vCPUs (AMD EPYC).", "r²SCAN+SOC single point with density of states (16 atoms, 81 k-points, 648-point k-mesh for the density of states): 1.7 min on 16 vCPUs (AMD EPYC).", "Together these used 3.0 vCPU-hours."]}}